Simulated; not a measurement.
{"formula": "Ba4Ga2O7", "space_group": "P2_1/c", "property": "lattice thermal conductivity", "of": {"temperature_K": 600}, "method": {"name": "the phonons' Boltzmann equation with three-phonon, four-phonon and isotope scattering, and wave-like tunnelling between branches, on forces from r²SCAN", "program": "The DFT code, phono3py 4.13 and FourPhonon 1.3, with our own scripts for the force constants", "known_error": "In our tests near 300 K, some in PBEsol, crystals that were too anharmonic for this method or had imaginary modes came out at 0.3 to 4 times the measured value."}, "notes": ["An element's sites are numbered in the order in which the structure lists them.", "Wavevectors q are in the reciprocal axes of the conventional cell.", "The remaining notes are on the crystal's structure and ground state.", "The gap in r²SCAN is typically 20 to 30% too narrow, by our tests."], "caution": "Some of these results are doubtful; see the notes after them.", "values": {"conductivity_W_per_m_K": null}, "structure": {"cell": {"a": 17.72, "b": 10.683, "c": 7.293, "beta": 98.77}, "sites": [["Ba", "4e", 0.0773, 0.0841, 0.6754], ["Ba", "4e", 0.0964, 0.7144, 0.5066], ["Ba", "4e", 0.2452, 0.2142, 0.9566], ["Ba", "4e", 0.2503, 0.5452, 0.7945], ["Ba", "4e", 0.4043, 0.7365, 0.5486], ["Ba", "4e", 0.4194, 0.1044, 0.6696], ["Ga", "4e", 0.0661, 0.0737, 0.2036], ["Ga", "4e", 0.2652, 0.5599, 0.299], ["Ga", "4e", 0.4106, 0.071, 0.187], ["O", "2a", 0, 0, 0], ["O", "4e", 0.0064, 0.6559, 0.1816], ["O", "4e", 0.1001, 0.5682, 0.8381], ["O", "4e", 0.1418, 0.1848, 0.1793], ["O", "4e", 0.1827, 0.5344, 0.4186], ["O", "4e", 0.2609, 0.0613, 0.6176], ["O", "4e", 0.2842, 0.7196, 0.2319], ["O", "4e", 0.3445, 0.1773, 0.2837], ["O", "4e", 0.3524, 0.0023, 0.9682], ["O", "4e", 0.4254, 0.5638, 0.8481], ["O", "4e", 0.4946, 0.1603, 0.1497]], "relaxed_in": "r²SCAN", "starting_structure": "a measured one from the Crystallography Open Database"}, "ground_state": {"method": "r²SCAN", "program": "dft", "energy_above_hull_meV_per_atom": 0, "magnetic_order": "none"}, "notes_on_the_results": {"notes": ["The conductivity isn't settled, since at 600 K the calculated widths of its phonons are on average 22.9% of their frequencies, counting none as over 100%, and we trust this perturbation theory only up to 8%. Without four-phonon scattering, whose calculated rates are unsure once they are so high, the mean width would be 13.6%. The fitted force constants give no imaginary phonon.", "The solution itself came to 0.62 W/(m K), as a mean over directions. That and the figures below may be far off, and count as no values. In our tests, crystals that were too anharmonic mostly came out at 0.4 to 0.9 times their measured conductivities, but CuI at 4 times. The force constants were fitted to the forces in 70 randomly displaced supercells, with Born charges found by perturbation theory with r²SCAN.", "By direction, the solution came to 0.63 W/(m K) along a, 0.60 along b and 0.62 along c.", "The heat capacity is 2.26 MJ/(m³ K). In displacements as large as classical thermal motion's, the cubic forces are 27% of the harmonic ones. The strongest bonds set that figure, which says little of a loosely held atom. Over all the modes, most of which carry little heat, the phonons' widths are on average 22.9% of their frequencies, and would be 13.6% without four-phonon scattering. Four-phonon collisions make 37% of the scattering of those that carry the heat.", "Half of the heat is carried by phonons below 66 cm⁻¹, and nine tenths below 390, in a spectrum that reaches 696 and whose widest gap runs from 399 to 552. Half is carried by free paths of over 0.23 nm, in modes that hold 3.8% of the heat capacity. Half is carried by phonons that are faster than 1.0 km/s, and half by those that live longer than 0.27 ps. These medians follow whichever modes still carry the heat, so more scattering can raise them.", "By frequency, in steps of 100 cm⁻¹ from zero, the shares of the heat are 59, 11, 6, 15, 0, 2 and 7%. By branch, counted from the lowest at each wavevector, the first 6 carry 9, 6, 1, 3, 6 and 6%, and the other 228 together 68%.", "These are the 8 modes with the largest shares of the heat on this mesh of 45 wavevectors, each with its number of equivalent wavevectors, its frequency, speed and lifetime, and their joint share: branch 1 at q = (1/3, 0, 0), ×2, 14 cm⁻¹, 2.4 km/s, 4.0 ps, 7.0%; branch 2 at q = (1/3, 0, 0), ×2, 16 cm⁻¹, 2.4 km/s, 2.9 ps, 5.2%; branch 5 at q = (0, 1/3, 1/5), ×4, 32 cm⁻¹, 1.9 km/s, 0.78 ps, 2.6%; branch 8 at q = (1/3, 0, 0), ×2, 31 cm⁻¹, 2.1 km/s, 1.5 ps, 1.9%; branch 6 at q = (1/3, 0, 1/5), ×2, 29 cm⁻¹, 1.9 km/s, 1.7 ps, 1.8%; branch 6 at q = (0, 0, 1/5), ×2, 37 cm⁻¹, 3.1 km/s, 0.35 ps, 1.7%; branch 7 at q = (1/3, 0, 1/5), ×2, 35 cm⁻¹, 2.0 km/s, 1.4 ps, 1.7%; branch 1 at q = (1/3, 0, −1/5), ×2, 18 cm⁻¹, 1.6 km/s, 1.2 ps, 1.5%. The modes nearest Γ also stand for the longer waves that the mesh misses, so their shares, and those of the lowest frequencies, depend on the mesh. The four-phonon rates are sampled at random, so the lifetime and share of a mode that is scattered mostly that way can be far off.", "It would be 7% higher without four-phonon scattering, the same with one isotope of each element, and the same by relaxation times, which treat every collision as resisting the flow. Tunnelling between modes gives 91% of it, or 0.57 W/(m K), which is left out of the shares of the heat above. In grains of 100 nm, whose walls scatter every phonon, it is 0.62 W/(m K), or 100% as much. That includes 0.57 W/(m K) of tunnelling, which was calculated again with the walls' scattering added to the modes' widths. Of the heat in those grains, tunnelling aside, half is carried below 67 cm⁻¹ and nine tenths below 391, and the lowest three branches carry 15%. With tunnelling, the conductivity within such a grain is 0.63 W/(m K) along a, 0.60 along b and 0.62 along c. Tunnelling isn't calculated again for the mean values without four-phonon scattering and with one isotope of each element, but is held at 0.57 W/(m K).", "By the fitted force constants, the lowest optical mode at Γ is 17 cm⁻¹, with 85% of its kinetic energy on Ba (77% on Ba1); and the lowest mode of the waves that double the cell, at q = (1/2, 0, 0), is 18 cm⁻¹, with 86% of its kinetic energy on Ba (81% on Ba1). Under 40 cm⁻¹ the fit can be off by tens of cm⁻¹, and can hide a weak instability. A mode can be low because its atoms are heavy, so these shares needn't show which atom is held most loosely.", "At 600 K its phonons are strongly damped. Heat then also shifts their frequencies, which is left out, and can change the value by a third or more.", "A separate calculation of its harmonic spectrum, by frozen waves, found no imaginary mode at its own wavevectors."]}, "run_times": {"this_property": ["Drawing of randomly displaced supercells: 18 s on 4 vCPUs (Intel Xeon).", "r²SCAN single point, 24 runs: from 62 s to 8.7 min (both of those: 234 atoms, 1 k-point) on 4 vCPUs, summing to 74 min.", "r²SCAN single point, 43 runs: from 27 s (234 atoms, 1 k-point) to 2.7 min (390 atoms, 2 k-points) on 16 vCPUs, summing to 59 min.", "r²SCAN single point, 7 runs: from 4 s (312 atoms, 1 k-point) to 6 s (390 atoms, 2 k-points) on one H100 GPU, summing to 29 s.", "r²SCAN DFPT permittivity and Born charges with their ground state (78 atoms, 12 k-points, further k-points of its own for the field's response): 2.6 min on 16 vCPUs (Intel Xeon).", "phono3py and FourPhonon, phonon Boltzmann transport with three-phonon scattering and randomly sampled four-phonon processes, after a fit of force constants to given forces (78 atoms, 45 three-phonon q-points): 58 min on 16 vCPUs (Intel Xeon).", "Together these used 37 vCPU-hours and 29 s of an H100."]}}